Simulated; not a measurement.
{"material": "amorphous Hf₀.₈Si₀.₂O₂ on Si₃Ge", "family": "amorphous insulators on silicon, germanium and other cubic channels", "design": {"channel": "Si3Ge", "host": "Hf", "guest": "Si", "share": 0.2, "nitrogen": 0}, "what": "one periodic stack of amorphous Hf₀.₈Si₀.₂O₂ and Si₃Ge(001), with two interfaces", "formula": "Hf32Ge24O96Si72", "method": "A stack is periodic, with two abrupt interfaces on Si₃Ge(001), and has no native oxide, interlayer, hydrogen or fixed charge. The insulator has just enough extra anions to take the electrons of the faces' cut bonds. The channel is an unstrained, ordered cell of eight atoms, and not a random alloy. The insulator was melted and quenched between the faces by the learned potential PET-MAD, with every mass set to 25 u, under restraints that keep the channel whole, its back bonds free of anions, the anions apart and the film unpolarised. Then r²SCAN relaxed it for up to about eight steps at one k-point, with the channel's inner planes held, and lined up the two sides by the potentials at their atoms. The insulator's edges are medians over 6 cells of the glass alone, which PET-MAD quenched and r²SCAN relaxed. They are from PBE0 with 1/ε∞ of exact exchange, in one snapshot of PET-MAD's zero-point and 300 K vibrations. The channel's edges are HSE06's at r²SCAN's lattice, with the valence edge raised as spin–orbit coupling raises r²SCAN's. The code is our DFT code, but for the channel's lattice and spin–orbit shift and the glass's ε∞, which are VASP's.", "check_against_measurements": {"summary": "This method failed its check, against internal photoemission from one group on 12 channels and photoemission from seven groups on silicon. Between channels, a change in the insulator's conduction edge over the channel's valence edge was 0.68 eV off (root mean square), where 0.5 was allowed and predicting no change gives 0.70. A change of insulator was 0.69 eV off for electrons, against 0.64, and 0.87 for holes, against 0.92. Without silica, both were about twice as far off as predicting no change. Against internal photoemission, the conduction edges of insulators other than silica lay 0.5 eV too low on silicon, on average, and 0.5 eV too high on germanium. Barriers for holes were 0.7 eV too high on average, and Al₂O₃'s and HfO₂'s on silicon 0.9 to 2.3 eV too high. Nine of the alloy channels weren't compared, SiGe among them. The channel's gap, which the barrier for electrons subtracts, is unchecked, as are the density, the permittivity and the bonds.", "properties": {}}, "caveats": ["The potential feels no long-range field, and it sets where the ions near the interface end up, and so the interface's dipole. Melting eight pairs again in r²SCAN moved their mean barriers by up to 0.7 eV, and the standard errors leave that out.", "A stack has a gap if r²SCAN gives it over 0.3 eV at its one k-point. The others are averaged in, and the mean is unsound if they are the majority.", "By our own rule, a cell is partly crystallised if its cations' strongest Bragg peak is over half a perfect crystal's. Glassy ones have 0.15 to 0.4 of it, and some lie between.", "The hybrid's gaps of these glasses can miss those of real films by about 2 eV either way. Silica's is 9.9 eV against a measured 8.9 (Afanas'ev and Stesmans, 2000)."], "against_photoemission": "This very pair wasn't compared. In the check's Hf₀.₇Si₀.₃O₂ on Si, the insulator's conduction edge over the channel's valence edge is 0.37 eV below the median of 2 series of measurements (whose values span 0.5 eV), and the barrier for holes is 1.20 eV above the median of 2 series of measurements (whose values span 0.6 eV). In the check's Hf₀.₉Si₀.₁O₂ on Si, the insulator's conduction edge over the channel's valence edge is 0.25 eV below one group's measured value, and the barrier for holes is 0.63 eV above one group's measured value. This design may miss by another amount.", "this_stack": {"electron_barrier_ev": 2.297, "hole_barrier_ev": 3.386, "r2scan_gap_at_one_k_point_ev": 0.812}, "mean_of_all_stacks": {"electron_barrier_ev": 2.032, "hole_barrier_ev": 3.651, "percent_with_a_gap": 100.0}, "partly_crystallised": false, "strongest_bragg_peak_of_the_cations": 0.312, "mean_atom_of_the_channel_faces": {"bonds_to_insulator_anions": 2.0, "bonds_to_insulator_cations": 0.0, "bonds_along_the_face": 0.0, "share_with_under_four_bonds": 0.062}, "largest_force_left_ev_angstrom": 0.059, "quench_ps": 13.8, "structure_from_learned_potential": {"lattice_angstrom": [[10.99, 0.0, 0.0], [0.0, 10.99, 0.0], [0.0, 0.0, 31.166]], "sites_fractional": [["Si", 0.973, 0.9598, 0.4481], ["Si", 0.2801, 0.2611, 0.4382], ["Si", 0.0301, 0.5144, 0.4441], ["Si", 0.2345, 0.7249, 0.4468], ["Si", 0.5152, 0.0117, 0.4433], ["Si", 0.7176, 0.2095, 0.4296], ["Si", 0.4674, 0.4801, 0.438], ["Si", 0.7676, 0.7575, 0.4373], ["Ge", 0.1263, 0.3678, 0.3989], ["Si", 0.3832, 0.12, 0.3962], ["Ge", 0.1239, 0.8672, 0.402], ["Si", 0.3686, 0.6266, 0.3965], ["Ge", 0.6196, 0.3752, 0.3969], ["Si", 0.8853, 0.114, 0.4003], ["Ge", 0.62, 0.8685, 0.3982], ["Si", 0.8862, 0.6199, 0.3985], ["Si", 0.9984, 0.2471, 0.3545], ["Ge", 0.2478, 0.9974, 0.3547], ["Si", 0.0014, 0.7485, 0.3532], ["Ge", 0.2469, 0.4983, 0.3521], ["Si", 0.498, 0.246, 0.3511], ["Ge", 0.7485, 0.9977, 0.3534], ["Si", 0.4963, 0.7473, 0.3529], ["Ge", 0.755, 0.5013, 0.3537], ["Si", 0.1236, 0.1264, 0.3085], ["Si", 0.3764, 0.3736, 0.3085], ["Si", 0.1236, 0.6264, 0.3085], ["Si", 0.3764, 0.8736, 0.3085], ["Si", 0.6236, 0.1264, 0.3085], ["Si", 0.8764, 0.3736, 0.3085], ["Si", 0.6236, 0.6264, 0.3085], ["Si", 0.8764, 0.8736, 0.3085], ["Si", 0.9986, 0.0014, 0.2654], ["Si", 0.2514, 0.2486, 0.2654], ["Si", 0.9986, 0.5014, 0.2654], ["Si", 0.2514, 0.7486, 0.2654], ["Si", 0.4986, 0.0014, 0.2654], ["Si", 0.7514, 0.2486, 0.2654], ["Si", 0.4986, 0.5014, 0.2654], ["Si", 0.7514, 0.7486, 0.2654], ["Ge", 0.1236, 0.3736, 0.2214], ["Si", 0.3764, 0.1264, 0.2214], ["Ge", 0.1236, 0.8736, 0.2214], ["Si", 0.3764, 0.6264, 0.2214], ["Ge", 0.6236, 0.3736, 0.2214], ["Si", 0.8764, 0.1264, 0.2214], ["Ge", 0.6236, 0.8736, 0.2214], ["Si", 0.8764, 0.6264, 0.2214], ["Si", 0.9986, 0.2486, 0.1763], ["Ge", 0.2514, 0.0014, 0.1763], ["Si", 0.9986, 0.7486, 0.1763], ["Ge", 0.2514, 0.5014, 0.1763], ["Si", 0.4986, 0.2486, 0.1763], ["Ge", 0.7514, 0.0014, 0.1763], ["Si", 0.4986, 0.7486, 0.1763], ["Ge", 0.7514, 0.5014, 0.1763], ["Si", 0.1236, 0.1264, 0.1322], ["Si", 0.3764, 0.3736, 0.1322], ["Si", 0.1236, 0.6264, 0.1322], ["Si", 0.3764, 0.8736, 0.1322], ["Si", 0.6236, 0.1264, 0.1322], ["Si", 0.8764, 0.3736, 0.1322], ["Si", 0.6236, 0.6264, 0.1322], ["Si", 0.8764, 0.8736, 0.1322], ["Si", 0.9981, 0.0012, 0.0873], ["Si", 0.2525, 0.246, 0.0894], ["Si", 0.0024, 0.501, 0.0879], ["Si", 0.244, 0.7532, 0.0891], ["Si", 0.5067, 0.9971, 0.0892], ["Si", 0.7471, 0.2509, 0.0891], ["Si", 0.5, 0.5019, 0.0887], ["Si", 0.7532, 0.7469, 0.0869], ["Ge", 0.1216, 0.3628, 0.0454], ["Si", 0.3866, 0.1278, 0.0476], ["Ge", 0.116, 0.8707, 0.0404], ["Si", 0.3757, 0.6328, 0.0488], ["Ge", 0.6276, 0.3803, 0.0429], ["Si", 0.8684, 0.1258, 0.0454], ["Ge", 0.6259, 0.8694, 0.0421], ["Si", 0.8844, 0.6293, 0.0419], ["Si", 0.9698, 0.2647, 0.002], ["Ge", 0.2801, 0.982, 0.0049], ["Si", 0.9711, 0.7692, 0.9915], ["Ge", 0.253, 0.5007, 0.0069], ["Si", 0.5252, 0.2312, 0.0018], ["Ge", 0.75, 0.002, 0.994], ["Si", 0.4777, 0.7633, 0.0011], ["Ge", 0.7763, 0.4892, 0.996], ["O", 0.5132, 0.0514, 0.8096], ["O", 0.2482, 0.0534, 0.957], ["O", 0.6446, 0.0086, 0.7402], ["O", 0.7209, 0.7635, 0.8789], ["O", 0.4455, 0.0018, 0.5701], ["O", 0.9463, 0.785, 0.6629], ["O", 0.202, 0.2566, 0.8312], ["Hf", 0.0675, 0.9877, 0.5573], ["O", 0.7712, 0.5482, 0.8139], ["O", 0.1518, 0.6261, 0.724], ["O", 0.0149, 0.9884, 0.4967], ["Hf", 0.8627, 0.1517, 0.8352], ["Hf", 0.3977, 0.8532, 0.5366], ["O", 0.4018, 0.5735, 0.6859], ["O", 0.4255, 0.8076, 0.7663], ["O", 0.4394, 0.1663, 0.6327], ["Hf", 0.3128, 0.9288, 0.7384], ["O", 0.1932, 0.3752, 0.5311], ["O", 0.3839, 0.8682, 0.9862], ["Hf", 0.7523, 0.9122, 0.7084], ["O", 0.2108, 0.89, 0.5679], ["Hf", 0.0209, 0.6556, 0.6082], ["Hf", 0.4899, 0.7123, 0.657], ["O", 0.2233, 0.06, 0.6447], ["O", 0.9704, 0.6314, 0.7763], ["O", 0.7641, 0.923, 0.6429], ["Hf", 0.8454, 0.2254, 0.7243], ["O", 0.5184, 0.5429, 0.4804], ["Hf", 0.3174, 0.2169, 0.677], ["Si", 0.5534, 0.7389, 0.7564], ["O", 0.1007, 0.4549, 0.8059], ["O", 0.2519, 0.3552, 0.6439], ["O", 0.2098, 0.2962, 0.9109], ["O", 0.3749, 0.3708, 0.4513], ["O", 0.9924, 0.0447, 0.8113], ["O", 0.674, 0.5405, 0.5417], ["Hf", 0.3777, 0.3733, 0.91], ["Si", 0.1174, 0.6273, 0.9324], ["Hf", 0.0623, 0.0758, 0.6785], ["Si", 0.8952, 0.883, 0.6266], ["Hf", 0.9172, 0.4519, 0.7801], ["O", 0.9927, 0.453, 0.4898], ["O", 0.8721, 0.3542, 0.8335], ["O", 0.879, 0.3671, 0.9816], ["O", 0.8605, 0.8642, 0.4536], ["Hf", 0.0321, 0.7659, 0.7237], ["O", 0.8697, 0.5555, 0.6104], ["Hf", 0.349, 0.1307, 0.8317], ["Hf", 0.596, 0.2781, 0.6433], ["O", 0.1298, 0.5827, 0.9819], ["Hf", 0.2284, 0.5143, 0.6737], ["O", 0.7044, 0.2278, 0.8721], ["O", 0.0718, 0.525, 0.8991], ["O", 0.7635, 0.1898, 0.7822], ["O", 0.2389, 0.1918, 0.4817], ["O", 0.9837, 0.3553, 0.5689], ["Hf", 0.6785, 0.3864, 0.836], ["Si", 0.0619, 0.4409, 0.5367], ["Hf", 0.5966, 0.1416, 0.9147], ["O", 0.1794, 0.7041, 0.6389], ["O", 0.6484, 0.7864, 0.7947], ["O", 0.1429, 0.1458, 0.5559], ["O", 0.5305, 0.7364, 0.5298], ["O", 0.2446, 0.6946, 0.9201], ["O", 0.4566, 0.9568, 0.4852], ["Si", 0.239, 0.2351, 0.5322], ["O", 0.5279, 0.988, 0.8948], ["Hf", 0.9395, 0.3798, 0.6288], ["O", 0.0262, 0.1765, 0.9669], ["O", 0.9711, 0.2375, 0.6696], ["O", 0.1766, 0.1627, 0.7191], ["Si", 0.4669, 0.1423, 0.5806], ["O", 0.4662, 0.7192, 0.8749], ["Hf", 0.0863, 0.3655, 0.8672], ["O", 0.6213, 0.1258, 0.9844], ["O", 0.5425, 0.4396, 0.6266], ["Si", 0.3274, 0.6663, 0.877], ["Hf", 0.5957, 0.9166, 0.8429], ["Hf", 0.1811, 0.6225, 0.7907], ["O", 0.4495, 0.225, 0.8761], ["O", 0.6074, 0.7785, 0.7085], ["O", 0.3717, 0.2401, 0.7777], ["O", 0.8346, 0.409, 0.7268], ["O", 0.2503, 0.0089, 0.7918], ["O", 0.0073, 0.7298, 0.9407], ["Hf", 0.1098, 0.9282, 0.832], ["Si", 0.6075, 0.6292, 0.5088], ["O", 0.4099, 0.0713, 0.7201], ["O", 0.5792, 0.4703, 0.8808], ["O", 0.9977, 0.2794, 0.7638], ["O", 0.2862, 0.7749, 0.4911], ["O", 0.7638, 0.9869, 0.8517], ["O", 0.3292, 0.5165, 0.8748], ["Hf", 0.4471, 0.4508, 0.7477], ["O", 0.9022, 0.0364, 0.7101], ["O", 0.3735, 0.2252, 0.552], ["O", 0.2581, 0.3977, 0.7245], ["O", 0.4744, 0.3021, 0.7025], ["O", 0.1284, 0.812, 0.7766], ["O", 0.5359, 0.6926, 0.9611], ["O", 0.7618, 0.356, 0.629], ["O", 0.5563, 0.5933, 0.7553], ["O", 0.9935, 0.2158, 0.8799], ["O", 0.9401, 0.8169, 0.582], ["Hf", 0.8617, 0.8853, 0.9035], ["O", 0.3332, 0.5375, 0.7853], ["O", 0.0167, 0.9728, 0.8974], ["O", 0.228, 0.0335, 0.8693], ["O", 0.6246, 0.1162, 0.4531], ["O", 0.3778, 0.8473, 0.6816], ["O", 0.6019, 0.1995, 0.5832], ["O", 0.9473, 0.8031, 0.8468], ["O", 0.6418, 0.6792, 0.6279], ["Hf", 0.6881, 0.5245, 0.6033], ["O", 0.7536, 0.0193, 0.9347], ["Hf", 0.1256, 0.1161, 0.9178], ["Hf", 0.26, 0.8704, 0.6339], ["Hf", 0.1816, 0.2873, 0.7684], ["O", 0.3991, 0.778, 0.6043], ["O", 0.5759, 0.3522, 0.7845], ["O", 0.7406, 0.5538, 0.946], ["Hf", 0.8288, 0.7242, 0.8078], ["O", 0.8586, 0.8097, 0.7485], ["O", 0.6795, 0.2072, 0.6982], ["O", 0.2383, 0.7265, 0.8404], ["O", 0.1444, 0.9032, 0.6994], ["O", 0.132, 0.6186, 0.4548], ["O", 0.8658, 0.8641, 0.9737], ["O", 0.4959, 0.2719, 0.9519], ["O", 0.0818, 0.5754, 0.5565], ["Hf", 0.6157, 0.6348, 0.9086], ["O", 0.0539, 0.5091, 0.6514], ["Hf", 0.5507, 0.1642, 0.7501], ["O", 0.7117, 0.6857, 0.4776], ["O", 0.3497, 0.4538, 0.9655], ["O", 0.9873, 0.0032, 0.6201]]}, "structure_after_r2scan": {"lattice_angstrom": [[10.99, 0.0, 0.0], [0.0, 10.99, 0.0], [0.0, 0.0, 31.166]], "sites_fractional": [["Si", 0.9723, 0.9638, 0.4468], ["Si", 0.28, 0.2661, 0.4379], ["Si", 0.0318, 0.5203, 0.4442], ["Si", 0.2376, 0.7262, 0.4445], ["Si", 0.5154, 0.0174, 0.4448], ["Si", 0.7158, 0.2069, 0.4266], ["Si", 0.4694, 0.4804, 0.4377], ["Si", 0.7708, 0.7597, 0.4368], ["Ge", 0.1248, 0.3703, 0.3996], ["Si", 0.383, 0.1226, 0.3972], ["Ge", 0.125, 0.8704, 0.4023], ["Si", 0.3715, 0.6261, 0.3962], ["Ge", 0.6207, 0.3767, 0.3966], ["Si", 0.8877, 0.1166, 0.3999], ["Ge", 0.6174, 0.8688, 0.4001], ["Si", 0.8875, 0.6221, 0.3983], ["Si", 0.9997, 0.2489, 0.3537], ["Ge", 0.2492, 0.9991, 0.3544], ["Si", 0.0031, 0.75, 0.353], ["Ge", 0.2474, 0.499, 0.352], ["Si", 0.4983, 0.2461, 0.3511], ["Ge", 0.7462, 0.998, 0.3539], ["Si", 0.4972, 0.7482, 0.3527], ["Ge", 0.756, 0.5026, 0.3532], ["Si", 0.1236, 0.1264, 0.3085], ["Si", 0.3764, 0.3736, 0.3085], ["Si", 0.1236, 0.6264, 0.3085], ["Si", 0.3764, 0.8736, 0.3085], ["Si", 0.6236, 0.1264, 0.3085], ["Si", 0.8764, 0.3736, 0.3085], ["Si", 0.6236, 0.6264, 0.3085], ["Si", 0.8764, 0.8736, 0.3085], ["Si", 0.9986, 0.0014, 0.2654], ["Si", 0.2514, 0.2486, 0.2654], ["Si", 0.9986, 0.5014, 0.2654], ["Si", 0.2514, 0.7486, 0.2654], ["Si", 0.4986, 0.0014, 0.2654], ["Si", 0.7514, 0.2486, 0.2654], ["Si", 0.4986, 0.5014, 0.2654], ["Si", 0.7514, 0.7486, 0.2654], ["Ge", 0.1236, 0.3736, 0.2214], ["Si", 0.3764, 0.1264, 0.2214], ["Ge", 0.1236, 0.8736, 0.2214], ["Si", 0.3764, 0.6264, 0.2214], ["Ge", 0.6236, 0.3736, 0.2214], ["Si", 0.8764, 0.1264, 0.2214], ["Ge", 0.6236, 0.8736, 0.2214], ["Si", 0.8764, 0.6264, 0.2214], ["Si", 0.9986, 0.2486, 0.1763], ["Ge", 0.2514, 0.0014, 0.1763], ["Si", 0.9986, 0.7486, 0.1763], ["Ge", 0.2514, 0.5014, 0.1763], ["Si", 0.4986, 0.2486, 0.1763], ["Ge", 0.7514, 0.0014, 0.1763], ["Si", 0.4986, 0.7486, 0.1763], ["Ge", 0.7514, 0.5014, 0.1763], ["Si", 0.1236, 0.1264, 0.1322], ["Si", 0.3764, 0.3736, 0.1322], ["Si", 0.1236, 0.6264, 0.1322], ["Si", 0.3764, 0.8736, 0.1322], ["Si", 0.6236, 0.1264, 0.1322], ["Si", 0.8764, 0.3736, 0.1322], ["Si", 0.6236, 0.6264, 0.1322], ["Si", 0.8764, 0.8736, 0.1322], ["Si", 0.997, 0.002, 0.0873], ["Si", 0.2516, 0.2469, 0.0899], ["Si", 0.0005, 0.5029, 0.0882], ["Si", 0.2435, 0.7541, 0.0889], ["Si", 0.5053, 1.0, 0.0894], ["Si", 0.7441, 0.2521, 0.0893], ["Si", 0.4982, 0.5029, 0.0884], ["Si", 0.7514, 0.7494, 0.0874], ["Ge", 0.1196, 0.3634, 0.0464], ["Si", 0.3843, 0.1292, 0.0472], ["Ge", 0.1165, 0.874, 0.0397], ["Si", 0.376, 0.6361, 0.0478], ["Ge", 0.624, 0.38, 0.0421], ["Si", 0.865, 0.1267, 0.0461], ["Ge", 0.626, 0.8747, 0.0424], ["Si", 0.88, 0.6312, 0.042], ["Si", 0.9675, 0.265, 0.0041], ["Ge", 0.2816, 0.9834, 0.0043], ["Si", 0.9657, 0.7756, 0.9935], ["Ge", 0.2461, 0.5054, 0.0091], ["Si", 0.5224, 0.23, 0.0011], ["Ge", 0.7474, 0.0072, 0.9935], ["Si", 0.4809, 0.7679, 0.0011], ["Ge", 0.7741, 0.4885, 0.9969], ["O", 0.5038, 0.1082, 0.8055], ["O", 0.2483, 0.0563, 0.9565], ["O", 0.6576, 0.0276, 0.757], ["O", 0.7459, 0.7527, 0.8786], ["O", 0.4099, 0.0038, 0.5798], ["O", 0.9516, 0.8043, 0.6635], ["O", 0.1917, 0.2758, 0.8289], ["Hf", 0.0572, 0.9954, 0.5565], ["O", 0.772, 0.5568, 0.8098], ["O", 0.1551, 0.6508, 0.7232], ["O", 0.012, 0.9982, 0.4954], ["Hf", 0.8709, 0.1685, 0.8349], ["Hf", 0.3963, 0.8565, 0.5342], ["O", 0.4069, 0.5971, 0.6832], ["O", 0.4327, 0.8429, 0.7673], ["O", 0.4288, 0.1916, 0.6324], ["Hf", 0.3151, 0.9568, 0.7361], ["O", 0.192, 0.3821, 0.5312], ["O", 0.3862, 0.871, 0.9848], ["Hf", 0.7558, 0.9445, 0.7135], ["O", 0.1983, 0.8937, 0.5641], ["Hf", 0.0217, 0.6767, 0.6074], ["Hf", 0.4958, 0.7364, 0.6574], ["O", 0.2233, 0.0762, 0.6448], ["O", 0.9689, 0.6498, 0.7751], ["O", 0.7639, 0.9417, 0.6472], ["Hf", 0.8472, 0.2494, 0.7224], ["O", 0.5223, 0.5453, 0.4797], ["Hf", 0.3143, 0.2548, 0.6766], ["Si", 0.5542, 0.7645, 0.7566], ["O", 0.0983, 0.4751, 0.8042], ["O", 0.2479, 0.3863, 0.641], ["O", 0.1965, 0.3003, 0.9116], ["O", 0.3744, 0.3747, 0.4525], ["O", 0.9981, 0.0628, 0.8095], ["O", 0.6719, 0.551, 0.5429], ["Hf", 0.3623, 0.3716, 0.9126], ["Si", 0.1059, 0.6278, 0.9352], ["Hf", 0.0662, 0.0941, 0.6787], ["Si", 0.8933, 0.9021, 0.6287], ["Hf", 0.9169, 0.4708, 0.7779], ["O", 0.9923, 0.4632, 0.4908], ["O", 0.8891, 0.3748, 0.8357], ["O", 0.8801, 0.3685, 0.9831], ["O", 0.8614, 0.8673, 0.4538], ["Hf", 0.0326, 0.7881, 0.7252], ["O", 0.8704, 0.5724, 0.6099], ["Hf", 0.3359, 0.1558, 0.8299], ["Hf", 0.5993, 0.2818, 0.641], ["O", 0.1165, 0.5788, 0.9839], ["Hf", 0.229, 0.5487, 0.6707], ["O", 0.7033, 0.2341, 0.87], ["O", 0.0562, 0.5315, 0.9004], ["O", 0.7692, 0.2345, 0.7834], ["O", 0.2335, 0.1977, 0.4811], ["O", 0.9853, 0.3702, 0.5707], ["Hf", 0.6845, 0.395, 0.8327], ["Si", 0.0632, 0.4528, 0.5374], ["Hf", 0.5936, 0.1455, 0.9114], ["O", 0.1849, 0.7291, 0.6358], ["O", 0.6482, 0.8008, 0.7966], ["O", 0.1383, 0.152, 0.5559], ["O", 0.5319, 0.7458, 0.5261], ["O", 0.2361, 0.6881, 0.9235], ["O", 0.4603, 0.9762, 0.4902], ["Si", 0.2337, 0.2404, 0.5314], ["O", 0.5423, 0.0011, 0.8799], ["Hf", 0.942, 0.4017, 0.6301], ["O", 0.0226, 0.1748, 0.9692], ["O", 0.9732, 0.2569, 0.6693], ["O", 0.1779, 0.1925, 0.7174], ["Si", 0.4529, 0.1452, 0.5828], ["O", 0.4584, 0.6956, 0.8829], ["Hf", 0.0741, 0.3787, 0.8663], ["O", 0.6166, 0.1248, 0.982], ["O", 0.5443, 0.4397, 0.6225], ["Si", 0.3183, 0.6577, 0.8806], ["Hf", 0.6142, 0.9727, 0.8228], ["Hf", 0.1797, 0.6415, 0.7912], ["O", 0.4403, 0.2325, 0.8769], ["O", 0.6086, 0.813, 0.7099], ["O", 0.3629, 0.2728, 0.7744], ["O", 0.8383, 0.4316, 0.7223], ["O", 0.2529, 0.0265, 0.7907], ["O", 0.0012, 0.7352, 0.9427], ["Hf", 0.1087, 0.9437, 0.8322], ["Si", 0.6096, 0.6344, 0.5075], ["O", 0.4162, 0.0958, 0.7184], ["O", 0.5918, 0.4789, 0.8762], ["O", 0.9975, 0.3007, 0.7613], ["O", 0.2928, 0.7793, 0.4885], ["O", 0.7802, 0.0014, 0.847], ["O", 0.3088, 0.5083, 0.8749], ["Hf", 0.4458, 0.4756, 0.7453], ["O", 0.9036, 0.0615, 0.7125], ["O", 0.37, 0.2259, 0.5501], ["O", 0.2613, 0.4242, 0.7199], ["O", 0.4796, 0.3268, 0.6999], ["O", 0.1302, 0.826, 0.779], ["O", 0.5539, 0.7039, 0.963], ["O", 0.7645, 0.3658, 0.6292], ["O", 0.5525, 0.6202, 0.7528], ["O", 0.9896, 0.222, 0.8813], ["O", 0.9315, 0.8364, 0.5829], ["Hf", 0.8623, 0.8898, 0.9033], ["O", 0.331, 0.5546, 0.7839], ["O", 0.0181, 0.9782, 0.8972], ["O", 0.2246, 0.0532, 0.8683], ["O", 0.6293, 0.1171, 0.4538], ["O", 0.376, 0.8701, 0.6795], ["O", 0.5953, 0.1831, 0.5842], ["O", 0.9551, 0.816, 0.8452], ["O", 0.6459, 0.6863, 0.6312], ["Hf", 0.6888, 0.5344, 0.6042], ["O", 0.7485, 0.0201, 0.9331], ["Hf", 0.1217, 0.1223, 0.9194], ["Hf", 0.2769, 0.8978, 0.6267], ["Hf", 0.1815, 0.321, 0.7664], ["O", 0.4084, 0.7846, 0.602], ["O", 0.5725, 0.3745, 0.7813], ["O", 0.7342, 0.5445, 0.9464], ["Hf", 0.8283, 0.7366, 0.8102], ["O", 0.857, 0.8331, 0.7502], ["O", 0.6798, 0.2032, 0.6976], ["O", 0.2383, 0.7285, 0.8438], ["O", 0.1386, 0.9319, 0.7053], ["O", 0.136, 0.6212, 0.4557], ["O", 0.8651, 0.8746, 0.9745], ["O", 0.4894, 0.2722, 0.9518], ["O", 0.0834, 0.5877, 0.5573], ["Hf", 0.6211, 0.6398, 0.9079], ["O", 0.052, 0.5369, 0.6524], ["Hf", 0.5463, 0.1963, 0.7492], ["O", 0.7177, 0.6869, 0.4775], ["O", 0.3407, 0.4535, 0.9676], ["O", 0.985, 0.0214, 0.6213]]}, "definitions": "The barrier for holes is the channel's valence edge less the insulator's, and that for electrons is the insulator's conduction edge less the channel's. By our own rule, the glass's valence edge passes over one filled level for every 20 anions, which in oxides usually puts it 0.2 to 0.7 eV under the highest, and with nitrogen can put it further. Its conduction edge passes over up to as many empty levels that are spread over fewer than ten atoms.", "run_times": ["r²SCAN and HSE06 on the channel's crystal in our DFT code (8 atoms): 120 s on 16 vCPUs (Intel Xeon).", "melt, quench and vibrations of the glass with PET-MAD, 6 runs (105 atoms): 2,193 to 2,435 s each on 4 vCPUs (AMD EPYC).", "r²SCAN relaxation of the glass in our DFT code, 6 runs (105 atoms): 224 to 977 s each on 16 vCPUs (AMD EPYC, Intel Xeon).", "levels of the glass in our DFT code, once with HSE06 and twice with dielectric-dependent PBE0, 6 runs (105 atoms): 405 to 776 s each on 16 vCPUs (AMD EPYC, Intel Xeon).", "melt and quench of the insulator on the channel with PET-MAD, 10 runs (224 atoms): 981 to 1,830 s each on 16 vCPUs (AMD EPYC).", "r²SCAN relaxation of the stack in our DFT code, 10 runs (224 atoms): 171 to 365 s each on 16 vCPUs (AMD EPYC, Intel Xeon)."]}